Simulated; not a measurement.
{"case": "Na as an interstitial at the interface of GaP on Si(001)", "method": "The results below are calculated by density functional theory, and not measured. Each follows the name of its functional. The learned potential PET-MAD relaxed 106 starting structures. From its lowest, the roomiest holes and displacements of the best, r²SCAN in our DFT code (PAW, 500 eV, Gaussian smearing of 0.1 eV) relaxed 34 to 0.02 eV/Å on a shifted 3×3 k-mesh, and gave the listed sites' values on 7×7. The cell keeps the clean superlattice's size. HSE06, also in our DFT code, ran on the whole cell at r²SCAN's structures. Its value is its difference from r²SCAN on 3×3, added to r²SCAN's. Taking that on 2×2 instead moves the energies and shifts that are given by up to 0.01 eV. Band edges are the bulk crystal's in the same functional, placed in the cell by the potential at its atoms. For the lower density, only each region's lowest site, and any undistorted rival of a distorted one, were relaxed again by r²SCAN in a wider cell, with spin where they had it and values on 4×4. The meshes leave a change of under about 0.03 eV between the densities unresolved. A site has spin only where a moment is given. Nothing has spin–orbit coupling.", "check_against_measurements": "Eight partition energies, of B, P and As between Si or Ge and SiGe and of Be and Zn at junctions on GaAs and InP, were compared with values worked out from measured concentrations, after scaling to the measured alloy where that differed. r²SCAN had the preferred side right in all eight and missed them by 0.05 eV (root mean square), and HSE06 by 0.07 eV, against 0.12 eV for guessing no preference. Arsenic was tested only against Ge, and the values on Si are means over two ordered alloys, of which that with 25% Ge gave P no preference. No measurement tested the segregation energies to the interface itself, the shifts, the offsets, any interstitial, any other dopant or host, or any other sort of junction.", "numerical_checks": "In 13 cases at such junctions, r²SCAN single points in VASP came within 0.02 eV of our DFT code's for one segregation energy each and any shift, and a finer k-mesh moved those by up to 0.02 eV. A longer search found no lower site for that energy. In eight more, with Li, Na, Cu, Br, Tl, Pb, Sc and Cd, r²SCAN in VASP came within 0.03 eV.", "limits": "This is one ordered interface at 0 K, with one dopant atom in each cell. It has no steps, dislocations, vacancies, clusters or second phases, which can dominate a real sample, and nothing tests whether so much of the dopant would dissolve.", "interface": "Calculated figures here are r²SCAN's, unless another method is named. The cell is a coherent (001) superlattice of 27 Å of Si and 27 Å of GaP, in the diamond and zinc-blende structures, at r²SCAN's lattice constant of Si (a = 5.444 Å). The GaP is compressed by 0.1% in the plane. Each interface has one plane of Si and Ga in a chequered pattern, between a plane of Si and one of P, which keeps it neutral. The atoms and the period were relaxed in r²SCAN from the ideal lattice's sites. No other arrangement was tried, and there are no dislocations.", "definitions": "The segregation energy is that of the cell with Na on the lowest site found at the interface, less that with it on the lowest found in one side's interior, both as an interstitial. It is negative where the dopant prefers the interface, which reaches from about 3.4 Å under the boundary to 3.4 Å over it. The boundary is the height at which Si, below, meets GaP. The energies in sites count from that lowest site at the interface. Every cell is neutral and has one dopant, so in an interior too the dopants form a sheet. Its carriers can pass to the other side, 1 to 2 nm away, so that reference isn't a bulk crystal's at a set Fermi level. The shift is the rise that the dopant gives to the bands of GaP against those of Si, from the electrostatic potential at each side's deep atoms, followed along its slope to the boundary. Only one of the cell's two interfaces is doped. An offset is the edge of GaP less that of Si. Na was also tried in place of Si, with DFT only where the potential put that near the lowest. Sites that replace different atoms are compared at the chemical potentials that the crystals Si and GaP set. It wasn't tried in place of Ga or P, where it may lie lower.", "dopant_density_in_1e14_per_cm2": 1.69, "segregation_energy_eV": {"from the interior of Si": {"r2SCAN": 0.02, "HSE06": 0.01}, "from the interior of GaP": {"r2SCAN": -0.19, "HSE06": -0.24}}, "band_offset_shift_eV": {"r2SCAN": null, "HSE06": null}, "lowest_site_at_the_interface": {"relaxed_in": "r2SCAN", "place": "the interface", "sort": "as an interstitial", "height_over_the_boundary_A": -2.7, "neighbours": "9 Si at 2.50 to 2.82 Å and 1 Ga at 2.76 Å"}, "partition_energy_eV": {"inside GaP less inside Si": {"r2SCAN": 0.2, "HSE06": 0.25}}, "band_offsets_eV": {"r2SCAN": {"clean": {"valence": -0.71, "conduction": 0.36}}, "HSE06": {"clean": {"valence": -0.76, "conduction": 0.32}}}, "at_a_lower_density_in_r2SCAN": {"dopant_density_in_1e14_per_cm2": 0.84, "segregation_energy_eV": {"from the interior of Si": 0.02, "from the interior of GaP": -0.13}, "band_offset_shift_eV": null, "neighbours_at_the_interface": "9 Si at 2.50 to 2.80 Å and 1 Ga at 2.74 Å"}, "sites": [{"relaxed_in": "r2SCAN", "place": "the interior of Si", "sort": "as an interstitial", "height_over_the_boundary_A": -14.9, "neighbours": "10 Si at 2.50 to 2.80 Å", "counts_as_the_interface": false, "energy_eV": {"r2SCAN": -0.01}}, {"relaxed_in": "r2SCAN", "place": "the interior of Si", "sort": "as an interstitial", "height_over_the_boundary_A": -13.6, "neighbours": "10 Si at 2.50 to 2.80 Å", "counts_as_the_interface": false, "energy_eV": {"r2SCAN": -0.02, "HSE06": -0.01}}, {"relaxed_in": "r2SCAN", "place": "the interface", "sort": "as an interstitial", "height_over_the_boundary_A": -4.1, "neighbours": "10 Si at 2.50 to 2.80 Å", "counts_as_the_interface": true, "energy_eV": {"r2SCAN": 0.02, "HSE06": 0.03}, "band_offset_shift_eV": {"r2SCAN": null, "HSE06": null}}, {"relaxed_in": "r2SCAN", "place": "the interface", "sort": "as an interstitial", "height_over_the_boundary_A": -2.7, "neighbours": "9 Si at 2.50 to 2.82 Å and 1 Ga at 2.76 Å", "counts_as_the_interface": true, "energy_eV": {"r2SCAN": 0.0, "HSE06": 0.0}, "band_offset_shift_eV": {"r2SCAN": null, "HSE06": null}}, {"relaxed_in": "r2SCAN", "place": "the interface", "sort": "as an interstitial", "height_over_the_boundary_A": -1.3, "neighbours": "1 Ga at 2.49 Å, 8 Si at 2.52 to 2.83 Å and 1 P at 2.71 Å", "counts_as_the_interface": true, "energy_eV": {"r2SCAN": 0.03}, "band_offset_shift_eV": {"r2SCAN": null}}, {"relaxed_in": "r2SCAN", "place": "the interface", "sort": "as an interstitial", "height_over_the_boundary_A": 1.4, "neighbours": "3 Ga at 2.53 to 2.54 Å, 2 Si at 2.57 to 2.83 Å and 5 P at 2.73 to 2.78 Å", "counts_as_the_interface": true, "energy_eV": {"r2SCAN": 0.03}, "band_offset_shift_eV": {"r2SCAN": null}}, {"relaxed_in": "r2SCAN", "place": "the interior of GaP", "sort": "as an interstitial", "height_over_the_boundary_A": 12.3, "neighbours": "4 Ga at 2.55 Å and 6 P at 2.75 to 2.78 Å", "counts_as_the_interface": false, "energy_eV": {"r2SCAN": 0.19, "HSE06": 0.24}}, {"relaxed_in": "r2SCAN", "place": "the interior of GaP", "sort": "as an interstitial", "height_over_the_boundary_A": 15.0, "neighbours": "4 Ga at 2.55 Å and 6 P at 2.75 to 2.78 Å", "counts_as_the_interface": false, "energy_eV": {"r2SCAN": 0.19}}], "change_in_an_electrons_potential_energy": {"about": "In r²SCAN, with the dopant on that lowest site: the median over the other atoms in slices of 4 Å, against the deep atoms of Si.", "height_over_the_boundary_A": [-25, -22, -18, -14, -10, -5, -2, 2, 5, 10, 14, 18, 22, 26], "eV": [0.0, 0.02, 0.03, 0.01, -0.06, -0.25, -0.4, -0.27, -0.18, -0.14, -0.11, -0.07, -0.05, -0.02]}, "why_null": ["For r²SCAN's shift, HSE06's shift, the lower density's shift and a shift in sites: the doped cell has a partly filled band or bent bands, so that the shift depends on where it's read."], "structures": {"about": "Cartesian positions in Å, both relaxed in r²SCAN. The doped one has the lowest site at the interface, and began from PET-MAD's relaxed structure. Atoms count from 1.", "cell": [[7.6995, 0.0, 0.0], [0.0, 7.6995, 0.0], [0.0, 0.0, 54.4692]], "boundary_z": 26.53, "clean": ["Si 1.954 0.000 0.697", "Si 5.804 3.850 0.697", "Si 5.744 0.000 0.697", "Si 1.895 3.850 0.697", "Si 1.924 1.925 2.053", "Si 5.774 5.775 2.053", "Si 1.924 5.775 2.053", "Si 5.774 1.925 2.053", "Si 3.849 1.946 3.414", "Si -0.001 5.796 3.414", "Si 3.849 5.754 3.414", "Si -0.001 1.904 3.415", "Si -0.001 0.000 4.793", "Si 3.849 3.850 4.792", "Si 3.849 0.000 4.757", "Si -0.001 3.850 4.757", "Si 1.932 0.000 6.136", "Si 5.782 3.850 6.136", "Si 5.766 0.000 6.136", "Si 1.917 3.850 6.136", "Si 1.924 1.925 7.497", "Si 5.774 5.775 7.497", "Si 1.924 5.775 7.497", "Si 5.774 1.925 7.497", "Si 3.849 1.928 8.858", "Si -0.001 5.778 8.858", "Si 3.849 5.772 8.858", "Si -0.001 1.922 8.857", "Si -0.001 0.000 10.221", "Si 3.849 3.850 10.221", "Si 3.849 0.000 10.216", "Si -0.001 3.850 10.216", "Si 1.925 0.000 11.580", "Si 5.775 3.850 11.580", "Si 5.773 0.000 11.580", "Si 1.923 3.850 11.580", "Si 1.924 1.925 12.941", "Si 5.774 5.775 12.941", "Si 1.924 5.775 12.941", "Si 5.774 1.925 12.941", "Si 3.849 1.924 14.302", "Si -0.001 5.774 14.302", "Si 3.849 5.775 14.302", "Si -0.001 1.926 14.302", "Si -0.001 0.000 15.661", "Si 3.849 3.850 15.661", "Si 3.848 0.000 15.665", "Si -0.001 3.850 15.665", "Si 1.921 0.000 17.024", "Si 5.771 3.850 17.024", "Si 5.776 0.000 17.024", "Si 1.927 3.850 17.024", "Si 1.924 1.925 18.385", "Si 5.774 5.775 18.385", "Si 1.924 5.775 18.385", "Si 5.773 1.925 18.385", "Si 3.849 1.917 19.746", "Si -0.001 5.767 19.746", "Si 3.849 5.783 19.746", "Si -0.001 1.933 19.746", "Si -0.001 0.000 21.089", "Si 3.849 3.850 21.089", "Si 3.849 0.000 21.125", "Si -0.001 3.850 21.125", "Si 1.903 0.000 22.467", "Si 5.753 3.850 22.467", "Si 5.795 0.000 22.467", "Si 1.945 3.850 22.467", "Si 1.924 1.925 23.829", "Si 5.774 5.774 23.829", "Si 1.924 5.775 23.829", "Si 5.774 1.925 23.829", "Si 3.849 1.894 25.184", "Si 0.000 5.745 25.184", "Si 3.849 5.803 25.184", "Si -0.001 1.954 25.185", "Ga -0.001 0.000 26.506", "Ga 3.849 3.849 26.506", "Si 3.849 -0.001 26.549", "Si 0.000 3.850 26.549", "P 1.971 0.000 27.891", "P 5.821 3.850 27.890", "P 5.727 0.000 27.891", "P 1.877 3.849 27.891", "Ga 1.924 1.924 29.258", "Ga 5.774 5.775 29.259", "Ga 1.925 5.774 29.259", "Ga 5.774 1.925 29.258", "P 3.849 1.945 30.623", "P 0.000 5.795 30.623", "P 3.850 5.754 30.623", "P -0.001 1.904 30.623", "Ga 0.000 0.000 32.006", "Ga 3.849 3.850 32.006", "Ga 3.849 0.000 31.971", "Ga 0.000 3.850 31.971", "P 1.932 0.000 33.353", "P 5.782 3.850 33.353", "P 5.767 0.000 33.353", "P 1.917 3.850 33.353", "Ga 1.925 1.925 34.718", "Ga 5.774 5.775 34.718", "Ga 1.925 5.775 34.718", "Ga 5.774 1.925 34.718", "P 3.850 1.927 36.082", "P 0.000 5.777 36.082", "P 3.849 5.773 36.082", "P 0.000 1.923 36.082", "Ga 0.000 0.000 37.448", "Ga 3.849 3.850 37.448", "Ga 3.850 0.000 37.445", "Ga 0.000 3.850 37.445", "P 1.925 0.000 38.811", "P 5.775 3.850 38.811", "P 5.774 0.000 38.811", "P 1.924 3.850 38.811", "Ga 1.924 1.925 40.176", "Ga 5.774 5.775 40.176", "Ga 1.924 5.775 40.176", "Ga 5.774 1.925 40.176", "P 3.849 1.925 41.540", "P 0.000 5.774 41.540", "P 3.849 5.775 41.540", "P 0.000 1.926 41.540", "Ga -0.001 0.000 42.903", "Ga 3.849 3.850 42.903", "Ga 3.849 0.000 42.906", "Ga 0.000 3.850 42.906", "P 1.922 0.000 44.269", "P 5.772 3.850 44.269", "P 5.776 0.000 44.269", "P 1.926 3.850 44.269", "Ga 1.924 1.925 45.634", "Ga 5.774 5.775 45.634", "Ga 1.924 5.775 45.634", "Ga 5.774 1.925 45.634", "P 3.849 1.918 46.998", "P -0.001 5.767 46.998", "P 3.849 5.783 46.998", "P -0.001 1.933 46.998", "Ga 0.000 0.000 48.345", "Ga 3.849 3.850 48.345", "Ga 3.849 0.000 48.380", "Ga -0.001 3.850 48.380", "P 1.904 0.000 49.728", "P 5.753 3.850 49.728", "P 5.794 0.000 49.728", "P 1.945 3.850 49.728", "Ga 1.924 1.925 51.093", "Ga 5.774 5.775 51.093", "Ga 1.924 5.775 51.093", "Ga 5.774 1.925 51.092", "P 3.849 1.878 52.460", "P -0.001 5.728 52.461", "P 3.849 5.822 52.461", "P -0.001 1.972 52.460", "Ga -0.001 0.001 53.845", "Ga 3.849 3.850 53.845", "Si 3.849 0.000 53.802", "Si -0.001 3.850 53.802"], "doped": ["Si 1.967 0.007 0.691", "Si 5.817 3.857 0.691", "Si 5.757 0.007 0.691", "Si 1.907 3.857 0.691", "Si 1.937 1.932 2.043", "Si 5.787 5.782 2.043", "Si 1.937 5.782 2.043", "Si 5.787 1.932 2.043", "Si 3.862 1.954 3.401", "Si 0.012 5.803 3.401", "Si 3.862 5.761 3.401", "Si 0.012 1.912 3.401", "Si 0.012 0.008 4.775", "Si 3.862 3.857 4.775", "Si 3.862 0.008 4.739", "Si 0.012 3.857 4.740", "Si 1.946 0.008 6.114", "Si 5.795 3.858 6.115", "Si 5.779 0.008 6.114", "Si 1.930 3.858 6.115", "Si 1.938 1.932 7.472", "Si 5.787 5.783 7.472", "Si 1.938 5.783 7.472", "Si 5.787 1.932 7.472", "Si 3.862 1.935 8.830", "Si 0.013 5.786 8.828", "Si 3.862 5.780 8.830", "Si 0.013 1.929 8.828", "Si 0.013 0.008 10.189", "Si 3.862 3.858 10.189", "Si 3.862 0.008 10.186", "Si 0.013 3.858 10.181", "Si 1.938 0.008 11.545", "Si 5.790 3.858 11.542", "Si 5.787 0.008 11.545", "Si 1.935 3.858 11.542", "Si 1.936 1.935 12.901", "Si 5.789 5.781 12.901", "Si 1.936 5.781 12.900", "Si 5.789 1.935 12.901", "Si 3.863 1.936 14.254", "Si 0.013 5.780 14.262", "Si 3.863 5.779 14.254", "Si 0.013 1.935 14.262", "Si 0.013 0.008 15.615", "Si 3.863 3.858 15.617", "Si 3.863 0.008 15.603", "Si 0.013 3.858 15.626", "Si 1.944 0.008 16.963", "Si 5.783 3.857 16.980", "Si 5.782 0.008 16.963", "Si 1.943 3.857 16.980", "Si 1.950 1.924 18.330", "Si 5.776 5.791 18.330", "Si 1.950 5.791 18.330", "Si 5.776 1.924 18.330", "Si 3.863 1.914 19.710", "Si 0.013 5.816 19.665", "Si 3.863 5.801 19.711", "Si 0.013 1.901 19.666", "Si 0.013 0.008 21.064", "Si 3.863 3.858 21.034", "Si 3.863 0.008 21.106", "Si 0.013 3.858 20.959", "Si 1.913 0.008 22.446", "Si 5.878 3.858 22.376", "Si 5.812 0.008 22.447", "Si 1.847 3.858 22.376", "Si 1.900 1.897 23.847", "Si 5.825 5.818 23.848", "Si 1.900 5.818 23.847", "Si 5.825 1.897 23.847", "Si 3.863 1.807 25.290", "Si 0.014 5.762 25.239", "Si 3.863 5.908 25.290", "Si 0.013 1.953 25.239", "Ga 0.013 0.008 26.571", "Ga 3.863 3.858 26.607", "Si 3.862 0.008 26.720", "Si 0.013 3.857 26.591", "P 1.962 0.008 27.998", "P 5.845 3.857 27.960", "P 5.763 0.007 27.998", "P 1.880 3.857 27.961", "Ga 1.931 1.944 29.352", "Ga 5.793 5.771 29.352", "Ga 1.931 5.771 29.352", "Ga 5.793 1.944 29.352", "P 3.862 1.957 30.698", "P 0.013 5.796 30.709", "P 3.862 5.758 30.698", "P 0.013 1.919 30.709", "Ga 0.012 0.007 32.084", "Ga 3.862 3.857 32.085", "Ga 3.862 0.008 32.042", "Ga 0.012 3.857 32.061", "P 1.946 0.008 33.421", "P 5.792 3.857 33.428", "P 5.778 0.007 33.421", "P 1.932 3.857 33.428", "Ga 1.938 1.931 34.787", "Ga 5.786 5.784 34.788", "Ga 1.938 5.784 34.787", "Ga 5.786 1.931 34.787", "P 3.862 1.933 36.145", "P 0.012 5.785 36.143", "P 3.862 5.781 36.145", "P 0.012 1.929 36.143", "Ga 0.012 0.007 37.508", "Ga 3.862 3.857 37.507", "Ga 3.862 0.007 37.506", "Ga 0.012 3.857 37.503", "P 1.937 0.007 38.864", "P 5.788 3.857 38.862", "P 5.787 0.007 38.864", "P 1.936 3.857 38.863", "Ga 1.937 1.932 40.225", "Ga 5.787 5.781 40.225", "Ga 1.937 5.781 40.225", "Ga 5.787 1.932 40.225", "P 3.862 1.931 41.582", "P 0.012 5.781 41.582", "P 3.862 5.782 41.582", "P 0.012 1.933 41.582", "Ga 0.012 0.007 42.942", "Ga 3.862 3.857 42.942", "Ga 3.862 0.007 42.945", "Ga 0.012 3.857 42.946", "P 1.935 0.007 44.301", "P 5.784 3.857 44.301", "P 5.789 0.007 44.301", "P 1.939 3.857 44.301", "Ga 1.937 1.932 45.662", "Ga 5.787 5.782 45.662", "Ga 1.937 5.782 45.662", "Ga 5.787 1.932 45.662", "P 3.862 1.924 47.020", "P 0.012 5.774 47.020", "P 3.862 5.790 47.020", "P 0.012 1.940 47.020", "Ga 0.012 0.007 48.363", "Ga 3.862 3.857 48.363", "Ga 3.862 0.007 48.400", "Ga 0.012 3.857 48.399", "P 1.916 0.007 49.740", "P 5.766 3.857 49.740", "P 5.807 0.007 49.740", "P 1.957 3.857 49.740", "Ga 1.937 1.932 51.101", "Ga 5.787 5.782 51.101", "Ga 1.937 5.782 51.101", "Ga 5.787 1.932 51.101", "P 3.862 1.885 52.462", "P 0.012 5.735 52.462", "P 3.862 5.829 52.462", "P 0.012 1.979 52.462", "Ga 0.012 0.007 53.843", "Ga 3.862 3.857 53.843", "Si 3.862 0.007 53.800", "Si 0.012 3.857 53.800", "Na 3.863 3.857 23.852"]}, "run_times": ["r²SCAN relaxation in our DFT code, 39 runs (160 to 321 atoms): 74 to 474 s each on 16 vCPUs (AMD EPYC, Intel Xeon).", "search of the dopant's sites with the learned potential PET-MAD (160 atoms): 356 s on 16 vCPUs (AMD EPYC).", "r²SCAN single point in our DFT code, 26 runs (2 to 161 atoms): 4 to 533 s each on 16 vCPUs (AMD EPYC, Intel Xeon).", "run in our DFT code that needed a larger machine (160 atoms): 222 s on 16 vCPUs (AMD EPYC).", "HSE06 single point in our DFT code (160 atoms): 172 s on 60 vCPUs (Intel Xeon).", "HSE06 single point in our DFT code, 4 runs (161 atoms): 184 to 222 s each on 32 vCPUs (AMD EPYC).", "HSE06 single point in our DFT code, 5 runs (160 to 161 atoms): 110 to 184 s each on 16 vCPUs (AMD EPYC).", "r²SCAN single point in our DFT code (320 atoms): 264 s on 60 vCPUs (Intel Xeon).", "r²SCAN single point in our DFT code, 3 runs (321 atoms): 448 to 503 s each on 32 vCPUs (AMD EPYC).", "r²SCAN band edges of a bulk crystal in our DFT code, 4 runs (2 atoms): 4 to 9 s each on 16 vCPUs (AMD EPYC).", "HSE06 band edges of a bulk crystal in our DFT code, 2 runs (2 atoms): 6 to 13 s each on 16 vCPUs (AMD EPYC)."]}